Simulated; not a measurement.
{"formula": "KScO2", "space_group": "R-3m", "property": "point defect", "of": {"defect": "K on Sc's site"}, "method": {"name": "DD-RSH-CAM supercell at one k-point, with the atoms held where r²SCAN left them after a search in PBEsol, and corrected for its size", "program": "VASP 6.6.1, with our DFT code for the band gap and the permittivities, and pydefect 0.10.1 for the correction"}, "notes": ["Charges from 0 to −2 were calculated, in a supercell of 64 atoms whose images lie 9.6 Å apart. There, at one mean-value k-point, away from Γ, VASP relaxed eight defect structures with PBEsol, and then, with r²SCAN, the best at each charge that the defect held. A relaxation stops, often at its first step in the second functional, once it is predicted to gain under 4 meV more in the first or 8 meV in the second, and that gain is counted. One that runs out of steps may have up to 50 meV left. The size correction (after Kumagai and Oba) uses a static permittivity of 8.4 to 19.0 by axis.", "Only the nearest neighbours are listed, so longer bonds may be left out.", "In our tests on nine oxides of Zn, Cd or main-group metals, DD-RSH-CAM's gap was always wider than the measured one, by 0.7 eV on average. So this gap may be too wide, and levels may lie nearer one edge or both than is given.", "The remaining notes are on the crystal's structure and ground state.", "The gap in r²SCAN is typically 20 to 30% too narrow, by our tests."], "values": {"host_band_gap_eV": 7.14, "stable_charges": [0, -1, -2], "further_charges_may_be_stable": true, "transition_levels": [{"charges": "0/-1", "above_valence_band_eV": null, "below_conduction_band_eV": null}, {"charges": "-1/-2", "above_valence_band_eV": 2.66, "below_conduction_band_eV": 4.48}]}, "structure": {"cell": {"a": 3.213, "c": 18.314}, "sites": [["K", "3a", 0, 0, 0], ["Sc", "3b", 0, 0, 0.5], ["O", "6c", 0, 0, 0.226]], "relaxed_in": "r²SCAN", "starting_structure": "a calculated one from the Materials Project"}, "ground_state": {"method": "r²SCAN", "program": "our DFT code", "energy_above_hull_meV_per_atom": 0, "magnetic_order": "none"}, "notes_on_the_results": {"notes": ["VASP then ran DD-RSH-CAM on three of the defect's structures and on the perfect cell, with the atoms held. Those are the states that were stable in r²SCAN or might become so, and the hybrid hasn't tested any other charge. The valence-band top is the perfect cell's highest level, moved by r²SCAN's step from its k-point to the true top, and the gap of 7.1 eV is DD-RSH-CAM's by our DFT code. DD-RSH-CAM's share of exact exchange falls from 100% at short range to 28% at long range, which is the inverse of the crystal's electronic permittivity, and is half way between at 0.3 Å.", "As the Fermi level rises through the gap, the defect's charge goes from 0 to −1, then −2. (0/−1) isn't settled: at a charge of 0, a further hole may well be held like the one before it, but this method can't show by how much. (−1/−2) lies 2.66 eV above the valence-band top and 4.48 eV below the conduction-band bottom. It isn't known whether the defect can turn positive.", "Counting from the valence-band top, the study from r²SCAN's energies, in HSE06's gap of 5.4 eV, has (0/−1) not settled; (−1/−2) at 1.70 eV. That puts (−1/−2) 3.66 eV below HSE06's conduction-band bottom. That study's energy at a charge of −1 isn't plain r²SCAN's, whose self-interaction tends to spread a carrier. The trapped hole's energy is taken from its orbital, as calculated in the same structure without that carrier.", "At a charge of −2, it has 6 O at 2.44 Å, where Sc had 6 O at 2.15 Å. At a charge of −1, with one unpaired electron and 81% of the atoms' spin on one O, it has 6 O at 2.40 to 2.47 Å, where Sc had 6 O at 2.15 Å.", "With self-interaction taken out, the study in r²SCAN traps a hole 1.70 eV from the valence-band top, at a charge of −1. Methods can differ by half an eV or more on such a carrier, even on one structure."], "on_the_method": {"known_error": "This sort of defect wasn't checked systematically, but donors' levels deeper than 0.1 eV were 0.4 eV from measured ones on average, and anion vacancies' 0.2 eV."}}, "run_times": {"this_property": ["Our DFT code, r²SCAN DFPT permittivity and Born charges with their ground state (4 atoms, 196 k-points, further k-points of its own for the field's response): 10 s on 4 vCPUs (AMD EPYC).", "Our DFT code, RPA@r²SCAN dielectric matrix at one q-point with its ground state (4 atoms, 16 k-points, 490 empty bands, 150 eV screening cutoff): 3 s on 4 vCPUs (Intel Xeon).", "Our DFT code, DD-RSH-CAM single point (4 atoms, 100 k-points): 77 s on 16 vCPUs (Intel Xeon).", "Our DFT code, DD-RSH-CAM's screened stand-in single point with band energies (4 atoms, 100 k-points, bands at 4 k-points): 73 s on 16 vCPUs (Intel Xeon).", "Our DFT code, r²SCAN single point (4 atoms, 196 k-points): 2 s on 4 vCPUs (AMD EPYC).", "Our DFT code, HSE06 single point with band energies (4 atoms, 100 k-points, bands at 4 k-points): 77 s on 16 vCPUs (Intel Xeon).", "Our DFT code, r²SCAN single point with band energies (4 atoms, 432 k-points, bands at 4 k-points): 4 s on 4 vCPUs (AMD EPYC).", "Our DFT code, r²SCAN DFPT Γ-point phonons, permittivity and Born charges with their ground state (4 atoms, 196 k-points, further k-points of its own for the field's response): 13 s on 4 vCPUs (AMD EPYC).", "pydefect, finite-size charge corrections, 14 runs: 2 to 6 s each on 4 vCPUs (AMD EPYC), summing to 38 s.", "Its runs, timed or not, include those on the perfect crystal, and the semilocal search for the defect's structures."]}}